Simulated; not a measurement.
{"molecule": "CoI(CO)", "what": "How carbonyliodocobalt ionises, takes up an electron and breaks into ions, in the gas", "formula": "CCoIO", "ligands": {"CO": "carbonyl"}, "about": "Each species is calculated as one molecule in vacuum, in its lowest form found. Molecules are chosen to fill series, and some have never been made.", "series": ["The ions of MI(CO), in the gas", "The ions of Co(CO)X, in the gas", "The ions of CoI(CO)ₙ, in the gas", "Ions by the loss of I from MI(CO), in the gas", "Ions by the loss of X from Co(CO)X, in the gas", "Ions by the loss of I from CoI(CO)ₙ, in the gas", "Ions by the loss of CO from MI(CO), in the gas", "Ions by the loss of CO from Co(CO)X, in the gas", "Ions by the loss of CO from CoI(CO)ₙ, in the gas"], "method": {"program": "PySCF 2.15.1, with density fitting. Our own code converges most of its orbitals, by direct minimisation, moves the atoms, and does some of its sums in a faster order.", "structures": "Relaxed in ωB97X-D3(BJ) and def2-TZVP (def2-SVP on C and H past 12 atoms), with core potentials beyond Kr, and with diffuse s and p functions for an anion. Differences of its forces gave the harmonic vibrations. Hirshfeld's charges and spins rest on spherical, spin-restricted Hartree–Fock atoms in their ground configurations, with fractional fillings.", "search": "A neutral's shapes, conformers and spins were searched with the learned potential OrbMol-v2, and then with DFT. Each ion was relaxed in its likely spins, first in def2-SVP, from the neutral's structure, from forms that the potential proposed and, with up to 8 atoms, from stretched and bent ones. It's the lowest form that any start reached, even if its bonds changed. Other isomers weren't searched for, and may lie lower.", "energies": "Differences of single points on those structures, with all electrons and scalar relativity (X2C), in x2c-TZVPPall with diffuse s, p and d functions (on H, x2c-TZVPall with a diffuse s). Each electronic state is the lowest found in ωB97X-D3(BJ), and the other methods start from it. Open shells are unrestricted, and so is a singlet where that was found to lower it. The main method is ωB97M-V, whose VV10 term is added after convergence, and B2GP-PLYP is a double hybrid. Each species has the spin that is lowest in ωB97M-V, unless all three other functionals put another lower. PBE0, and r²SCAN more so, tend to spread a hole or an extra electron too widely, which makes such ions too stable. An anion counts only if it holds its electron, in ωB97M-V and at its own structure, since the energy of one that doesn't depends on the basis.", "CCSD(T)": "On BHandHLYP's determinant of the same state, in x2c-QZVPPall with diffuse s to f functions (on H, x2c-TZVPPall with diffuse s and p). The empty orbitals are cut to the natural ones with fillings over about 10⁻⁴, and MP2 adds the rest. The valence is correlated, with the outer core of groups 1 to 12 and the filled d shell of groups 13 and 14. It isn't extrapolated to a complete basis.", "shared_terms": "Every method's value includes the same spin–orbit shift, from two-component X2C with Boettger's screening, in a split-valence basis, with 30% exact and 70% non-collinear Slater exchange, whose spin part is scaled where a transition metal's spin would otherwise change. In tests that scaling itself lowered a state by up to 0.14 eV (2% of an ionisation energy), and which states had it isn't recorded. The shift can also miss much of a degenerate level's lowering, which matters most in small radicals of heavy metals. Adiabatic values and thresholds are for 0 K, with the same unscaled zero-point energies. Vertical ones have none. An affinity is positive where the anion lies below the neutral.", "neutrals_whose_search_was_refined_in_PBE0-D3(BJ)_in_dft": ["CoI", "CO"]}, "checks_against_measurements": ["On 24 measured vertical ionisation energies of transition metals' compounds (d⁰ and d¹⁰ halides and oxides, metallocenes and two carbonyls), ωB97M-V is off by a mean of 0.22 eV (2.3%), which passes the limit of 5% that was set beforehand, as do its trends. It had no case like this one, so this counts as unchecked.", "On 23 measured adiabatic ionisation energies of transition metals' compounds (small oxides, carbonyls, Cp compounds and three monofluorides), ωB97M-V is off by a mean of 0.22 eV (2.9%), which passes the limit of 5% that was set beforehand, as do its trends. It had no case like this one, so this counts as unchecked.", "On 36 measured adiabatic electron affinities of transition metals' compounds (mostly oxides and carbonyls, with only two halides), ωB97M-V is off by a mean of 0.20 eV (9.8%), which passes the limit of 12% that was set beforehand, as do its trends. It had no case like this one, so this counts as unchecked.", "On 14 measured vertical detachment energies (two thirds of them of metal halides' closed-shell anions), ωB97M-V is off by a mean of 0.13 eV (2.7%), but that is too few to judge. It gave no value for 1 more. Its mean signed error is -2.0%, and its largest is 0.22 eV. Its differences between related molecules are 17% off, and 5 of the 5 that are clearly not zero have the right sign. The other methods' mean errors are PBE0-D3(BJ) 11.1% on 14, r²SCAN-D4 15.0% on 14, B2GP-PLYP-D3(BJ) 5.4% on 14, CCSD(T) 1.2% on 14.", "On 16 measured thresholds of dissociative ionisation (of halomethanes, three hydrides and three carbonyls), ωB97M-V is off by a mean of 0.25 eV (2.1%), which passes the limit of 3% that was set beforehand, as do its trends. It had no case like this one, so this counts as unchecked.", "Vertical affinities and the other thresholds have no check of their own."], "check_of_the_search": "120 of these molecules, of up to 25 atoms, were drawn at random and calculated again from other starts, with twice the search. Of 63 main-group ones, 59 kept their ionisation energies and adiabatic affinity within 0.05 eV (about 0.5% of an ionisation energy), and in 1 a value changed by over 0.2 eV or only one search found the ion. Of 57 with a transition metal, 54 kept their ionisation energies and adiabatic affinity within 0.05 eV (about 0.5% of an ionisation energy), and in none a value changed by over 0.2 eV or only one search found the ion.", "check_in_a_second_code": "Psi4 1.11 repeated ωB97M-V's single points for 56 small molecules drawn at random, from its own first guess and with no search for the electronic state. Of 99 adiabatic ionisation energies and affinities, 88 agree within 0.02 eV (about 0.2% of an ionisation energy, or 1% of an affinity), and 9 differ by over 0.1 eV. In 8 of those Psi4's total energies are the higher, as they would be if it stopped in a higher state. The median difference is 0.3 meV. ", "doubts": ["ωB97X-D3(BJ)'s bonds from iodine to heavy atoms are often 1 to 2% shorter than PBE0-D3(BJ)'s, and probably too short and stiff. We estimate that this lowers every method's vertical affinity and detachment energy by about 0.05 eV for each iodine, and by up to 0.3 eV (10 to 17%) in SnI4.", "Some of these results are doubtful; see the notes after them."], "ionisation": {"vertical_ionisation_energy": {"eV": {"ωB97M-V": 8.56, "PBE0-D3(BJ)": 8.51, "r²SCAN-D4": 8.55, "B2GP-PLYP-D3(BJ)": 9.34, "CCSD(T)": 8.68}, "agreement": "They agree on its sign, and span 0.83 eV (10% of ωB97M-V's).", "of_which_eV": {"spin–orbit": -0.22}}, "adiabatic_ionisation_energy": {"eV": {"ωB97M-V": 8.45, "PBE0-D3(BJ)": 8.45, "r²SCAN-D4": 8.62, "B2GP-PLYP-D3(BJ)": 9.03, "CCSD(T)": 8.55}, "agreement": "They agree on its sign, and span 0.58 eV (7% of ωB97M-V's).", "of_which_eV": {"zero-point": -0.01, "spin–orbit": -0.15}}, "the_ion's_relaxation_from_the_neutral's_structure_in_ωB97M-V_eV": -0.18, "the_orbital_that_is_emptied_in_ωB97M-V": {"percent_on": {"I 5p": 72, "Co 3d": 20}, "rms_radius_Å": 1.9, "without_that_electron_it_is_a": "quartet"}}, "attachment": {"vertical_electron_affinity": {"eV": {"ωB97M-V": 1.45, "PBE0-D3(BJ)": 1.45, "r²SCAN-D4": 1.74, "B2GP-PLYP-D3(BJ)": 0.92, "CCSD(T)": 1.74}, "agreement": "They agree on its sign, and span 0.82 eV (57% of ωB97M-V's).", "of_which_eV": {"spin–orbit": 0.0}}, "adiabatic_electron_affinity": {"eV": {"ωB97M-V": 1.72, "PBE0-D3(BJ)": 1.75, "r²SCAN-D4": 2.07, "B2GP-PLYP-D3(BJ)": 1.41, "CCSD(T)": 2.1}, "agreement": "They agree on its sign, and span 0.69 eV (40% of ωB97M-V's).", "of_which_eV": {"zero-point": -0.01, "spin–orbit": -0.01}}, "anion's_vertical_detachment_energy": {"eV": {"ωB97M-V": 1.99, "PBE0-D3(BJ)": 1.94, "r²SCAN-D4": 2.18, "B2GP-PLYP-D3(BJ)": 1.54, "CCSD(T)": 2.21}, "agreement": "They agree on its sign, and span 0.67 eV (34% of ωB97M-V's).", "of_which_eV": {"spin–orbit": -0.01}}, "the_ion's_relaxation_from_the_neutral's_structure_in_ωB97M-V_eV": -0.28, "the_extra_electron's_orbital_in_the_relaxed_anion_in_ωB97M-V": {"percent_on": {"Co 3d": 66, "Co 4s": 31}, "rms_radius_Å": 1.3, "without_that_electron_it_is_a": "triplet"}}, "breaking": {"a_threshold_is": "The least energy that an electron has to bring, for two parts at rest in their lowest forms. An ion can appear later than that, since no barrier or rate of breaking is calculated, and attachment happens only at the molecule's resonances, which aren't calculated either. A negative threshold means that the step gives out energy. To break a bond into neutrals or an ion pair, an electron usually has to excite the molecule first, which can take several eV more than the energy given. Only the breaks that are listed were calculated, and another, such as one within a ligand or the loss of H2 or HX, may need less.", "breaks": [{"parts": [{"species": "Co(CO)", "name": "carbonylcobalt", "spins": {"Co(CO)": "doublet", "Co(CO)⁺": "triplet", "Co(CO)⁻": "triplet"}, "in_ωB97M-V_eV": {"adiabatic ionisation energy": 6.61, "adiabatic electron affinity": 0.61}}, {"species": "I", "name": "iodine atom", "spins": {"I": "doublet", "I⁺": "triplet", "I⁻": "singlet"}, "in_ωB97M-V_eV": {"adiabatic ionisation energy": 10.32, "adiabatic electron affinity": 2.92}}], "thresholds": [{"bond dissociation energy at 0 K": "CoI(CO) → Co(CO) + I", "eV": {"ωB97M-V": 3.47, "PBE0-D3(BJ)": 3.59, "r²SCAN-D4": 3.47, "B2GP-PLYP-D3(BJ)": 3.73, "CCSD(T)": 3.4}, "agreement": "They agree on its sign, and span 0.33 eV (10% of ωB97M-V's).", "of_which_eV": {"zero-point": -0.02, "spin–orbit": -0.29}}, {"dissociative ionisation": "e⁻ + CoI(CO) → Co(CO)⁺ + I + 2 e⁻", "eV": {"ωB97M-V": 10.08, "PBE0-D3(BJ)": 10.38, "r²SCAN-D4": 10.74, "B2GP-PLYP-D3(BJ)": 10.38, "CCSD(T)": 10.35}, "agreement": "They agree on its sign, and span 0.66 eV (7% of ωB97M-V's).", "of_which_eV": {"zero-point": -0.02, "spin–orbit": -0.29}, "dissociation_energy_of_CoI(CO)⁺_into_these_in_ωB97M-V_eV": 1.63}, {"dissociative ionisation": "e⁻ + CoI(CO) → Co(CO) + I⁺ + 2 e⁻", "eV": {"ωB97M-V": 13.79, "PBE0-D3(BJ)": 13.96, "r²SCAN-D4": 13.85, "B2GP-PLYP-D3(BJ)": 14.0, "CCSD(T)": 13.66}, "agreement": "They agree on its sign, and span 0.34 eV (2% of ωB97M-V's).", "of_which_eV": {"zero-point": -0.02, "spin–orbit": -0.5}, "dissociation_energy_of_CoI(CO)⁺_into_these_in_ωB97M-V_eV": 5.34}, {"dissociative attachment": "e⁻ + CoI(CO) → Co(CO)⁻ + I", "eV": {"ωB97M-V": 2.86, "PBE0-D3(BJ)": 2.79, "r²SCAN-D4": 2.47, "B2GP-PLYP-D3(BJ)": 2.93, "CCSD(T)": 2.44}, "agreement": "They agree on its sign, and span 0.49 eV (17% of ωB97M-V's).", "of_which_eV": {"zero-point": -0.04, "spin–orbit": -0.29}, "dissociation_energy_of_CoI(CO)⁻_into_these_in_ωB97M-V_eV": 4.58}, {"dissociative attachment": "e⁻ + CoI(CO) → Co(CO) + I⁻", "eV": {"ωB97M-V": 0.55, "PBE0-D3(BJ)": 0.63, "r²SCAN-D4": 0.46, "B2GP-PLYP-D3(BJ)": 0.82, "CCSD(T)": 0.47}, "agreement": "They agree on its sign, and span 0.36 eV (65% of ωB97M-V's).", "of_which_eV": {"zero-point": -0.02, "spin–orbit": 0.01}, "dissociation_energy_of_CoI(CO)⁻_into_these_in_ωB97M-V_eV": 2.27}, {"ion pair": "e⁻ + CoI(CO) → Co(CO)⁺ + I⁻ + e⁻", "eV": {"ωB97M-V": 7.16, "PBE0-D3(BJ)": 7.41, "r²SCAN-D4": 7.74, "B2GP-PLYP-D3(BJ)": 7.47, "CCSD(T)": 7.41}, "agreement": "They agree on its sign, and span 0.58 eV (8% of ωB97M-V's).", "of_which_eV": {"zero-point": -0.02, "spin–orbit": 0.02}}]}, {"parts": [{"species": "CoI", "name": "cobalt monoiodide", "spins": {"CoI": "triplet", "CoI⁺": "quartet", "CoI⁻": "quartet"}, "in_ωB97M-V_eV": {"adiabatic ionisation energy": 8.39, "adiabatic electron affinity": 1.44}}, {"species": "CO", "name": "carbon monoxide", "spins": {"CO": "singlet", "CO⁺": "doublet"}, "in_ωB97M-V_eV": {"adiabatic ionisation energy": 14.21}, "notes": ["No form of CO⁻ was found that holds its electron and lies less than 1 eV above CO, in ωB97X-D3(BJ) and without zero-point energy."]}], "thresholds": [{"bond dissociation energy at 0 K": "CoI(CO) → CoI + CO", "eV": {"ωB97M-V": 1.54, "PBE0-D3(BJ)": 1.89, "r²SCAN-D4": 2.27, "B2GP-PLYP-D3(BJ)": 1.9, "CCSD(T)": 1.88}, "agreement": "They agree on its sign, and span 0.73 eV (47% of ωB97M-V's).", "of_which_eV": {"zero-point": -0.07, "spin–orbit": -0.02}}, {"dissociative ionisation": "e⁻ + CoI(CO) → CoI⁺ + CO + 2 e⁻", "eV": {"ωB97M-V": 9.93, "PBE0-D3(BJ)": 10.02, "r²SCAN-D4": 10.37, "B2GP-PLYP-D3(BJ)": 10.52, "CCSD(T)": 10.14}, "agreement": "They agree on its sign, and span 0.59 eV (6% of ωB97M-V's).", "of_which_eV": {"zero-point": -0.07, "spin–orbit": -0.05}, "dissociation_energy_of_CoI(CO)⁺_into_these_in_ωB97M-V_eV": 1.47}, {"dissociative ionisation": "e⁻ + CoI(CO) → CoI + CO⁺ + 2 e⁻", "eV": {"ωB97M-V": 15.75, "PBE0-D3(BJ)": 15.87, "r²SCAN-D4": 16.1, "B2GP-PLYP-D3(BJ)": 15.93, "CCSD(T)": 15.88}, "agreement": "They agree on its sign, and span 0.35 eV (2% of ωB97M-V's).", "of_which_eV": {"zero-point": -0.07, "spin–orbit": -0.02}, "dissociation_energy_of_CoI(CO)⁺_into_these_in_ωB97M-V_eV": 7.3}, {"dissociative attachment": "e⁻ + CoI(CO) → CoI⁻ + CO", "eV": {"ωB97M-V": 0.1, "PBE0-D3(BJ)": 0.35, "r²SCAN-D4": 0.57, "B2GP-PLYP-D3(BJ)": 0.91, "CCSD(T)": 0.34}, "agreement": "They agree on its sign, and span 0.81 eV (810% of ωB97M-V's).", "of_which_eV": {"zero-point": -0.08, "spin–orbit": 0.0}, "dissociation_energy_of_CoI(CO)⁻_into_these_in_ωB97M-V_eV": 1.82}, {"ion pair": "e⁻ + CoI(CO) → CoI⁻ + CO⁺ + e⁻", "eV": {"ωB97M-V": 14.31, "PBE0-D3(BJ)": 14.32, "r²SCAN-D4": 14.41, "B2GP-PLYP-D3(BJ)": 14.94, "CCSD(T)": 14.34}, "agreement": "They agree on its sign, and span 0.63 eV (4% of ωB97M-V's).", "of_which_eV": {"zero-point": -0.07, "spin–orbit": 0.0}}]}], "notes": ["In ωB97M-V the lowest dissociative ionisation here is e⁻ + CoI(CO) → CoI⁺ + CO + 2 e⁻, at 9.93 eV. Another is lower in B2GP-PLYP-D3(BJ).", "In ωB97M-V the lowest dissociative attachment here is e⁻ + CoI(CO) → CoI⁻ + CO, at 0.10 eV. Another is lower in r²SCAN-D4 and B2GP-PLYP-D3(BJ)."]}, "structures": [{"species": "CoI(CO)", "spin": "triplet", "⟨S²⟩_in_ωB97M-V": 2.03, "spins_relaxed": ["singlet", "triplet"], "starts_relaxed": {"by the learned potential": 38, "by DFT": 10}, "in_ωB97X-D3(BJ)": {"parts": [{"part": "Co", "count": 1, "Hirshfeld_charge_e": 0.25, "Hirshfeld_spin": 2.05}, {"part": "I", "count": 1, "distances_Å": {"Co–I": 2.448}, "Hirshfeld_charge_e": -0.3, "Hirshfeld_spin": 0.01}, {"part": "CO", "count": 1, "distances_Å": {"Co–C": 1.835}, "Hirshfeld_charge_e": 0.05, "Hirshfeld_spin": -0.06}], "angles_degrees": {"C–Co–I": [180]}, "zero_point_energy_eV": 0.229, "harmonic_wavenumbers_cm⁻¹": "40 42 230 350 352 476 2202", "atoms_Å": "Co 0.000 0.000 0.000; I 2.293 -0.197 0.837; C -1.718 0.157 -0.626; O -2.777 0.255 -1.013"}}, {"species": "CoI(CO)⁺", "spin": "quartet", "⟨S²⟩_in_ωB97M-V": 3.77, "spins_relaxed": ["doublet", "quartet"], "electronic_energies_of_other_low_spins_over_this_one_eV": {"doublet": {"ωB97M-V": 0.3, "PBE0-D3(BJ)": 0.42, "r²SCAN-D4": 0.32, "B2GP-PLYP-D3(BJ)": -0.09, "note": "This is a mixture of spins (⟨S²⟩ is 1.76 in ωB97M-V), so the pure doublet's gap may differ much."}}, "starts_relaxed": {"by the learned potential": 32, "by DFT": 11}, "in_ωB97X-D3(BJ)": {"parts": [{"part": "Co", "count": 1, "Hirshfeld_charge_e": 0.49, "Hirshfeld_spin": 2.4}, {"part": "I", "count": 1, "distances_Å": {"Co–I": 2.387}, "Hirshfeld_charge_e": 0.22, "Hirshfeld_spin": 0.58}, {"part": "CO", "count": 1, "distances_Å": {"Co–C": 2.026}, "Hirshfeld_charge_e": 0.29, "Hirshfeld_spin": 0.02}], "angles_degrees": {"C–Co–I": [179]}, "zero_point_energy_eV": 0.222, "harmonic_wavenumbers_cm⁻¹": "45 59 229 297 308 312 2332", "atoms_Å": "Co 0.000 0.000 0.000; I 2.295 -0.160 0.639; C -1.936 0.161 -0.574; O -3.000 0.253 -0.893"}}, {"species": "CoI(CO)⁻", "spin": "doublet", "⟨S²⟩_in_ωB97M-V": 0.92, "spins_relaxed": ["doublet", "quartet"], "starts_relaxed": {"by the learned potential": 28, "by DFT": 8}, "in_ωB97X-D3(BJ)": {"parts": [{"part": "Co", "count": 1, "Hirshfeld_charge_e": -0.18, "Hirshfeld_spin": 1.3}, {"part": "I", "count": 1, "distances_Å": {"Co–I": 2.485}, "Hirshfeld_charge_e": -0.47, "Hirshfeld_spin": 0.01}, {"part": "CO", "count": 1, "distances_Å": {"Co–C": 1.689}, "Hirshfeld_charge_e": -0.35, "Hirshfeld_spin": -0.31}], "angles_degrees": {"C–Co–I": [180]}, "zero_point_energy_eV": 0.236, "harmonic_wavenumbers_cm⁻¹": "71 72 198 450 451 596 1967", "atoms_Å": "Co 0.000 0.000 0.000; I 2.424 -0.178 0.518; C -1.647 0.121 -0.352; O -2.789 0.205 -0.597"}}], "notes_on_the_results": {"doubts": ["ωB97M-V is 0.42 eV from CCSD(T) for e⁻ + CoI(CO) → Co(CO)⁻ + I (and over 0.35 eV for the adiabatic electron affinity), so the main value is unsure.", "The double hybrid lies 0.78 eV outside the other functionals' range for the vertical ionisation energy. Either side may be wrong, as where one determinant describes a species badly.", "The spin–orbit shift, which is only rough for a transition metal's ions, is 0.50 eV for e⁻ + CoI(CO) → Co(CO) + I⁺ + 2 e⁻.", "The methods disagree on the spin of CoI(CO)⁺: the doublet is lower in B2GP-PLYP-D3(BJ), by up to 0.09 eV. The relaxed CoI(CO)⁺ is taken as the quartet in every method.", "In ωB97M-V, CoI(CO)⁻ is a mixture of spins (⟨S²⟩ is 0.92, against 0.75 for a pure doublet), and no energy is corrected for that.", "In ωB97M-V, Co(CO) is a mixture of spins (⟨S²⟩ is 0.99, against 0.75 for a pure doublet), and no energy is corrected for that.", "In ωB97M-V, Co(CO)⁻ is a mixture of spins (⟨S²⟩ is 2.25, against 2.00 for a pure triplet), and no energy is corrected for that.", "In PBE0-D3(BJ) and r²SCAN-D4, CoI⁺ slid away from the electronic state that it started in.", "The methods disagree on the spin of CoI⁻: the doublet is lower in B2GP-PLYP-D3(BJ), by up to 0.13 eV. The relaxed CoI⁻ is taken as the quartet in every method.", "In B2GP-PLYP-D3(BJ), CoI(CO)⁺ at the neutral's structure slid away from the electronic state that it started in.", "In ωB97M-V, CoI(CO)⁻ at the neutral's structure is a mixture of spins (⟨S²⟩ is 0.98, against 0.75 for a pure doublet), and no energy is corrected for that."]}, "run_times": ["search over shapes, conformers and spins, with the learned potential OrbMol-v2, 2 runs (3 to 4 atoms): 10 to 22 s each on 4 vCPUs (AMD EPYC).", "ωB97X-D3(BJ) relaxations of a neutral species, with its vibrations, and its single points in four functionals and with spin–orbit coupling, and its ions at that structure, its Hartree–Fock orbitals and its dipole in small fields, in PySCF, 5 runs (1 to 4 atoms): 21 to 965 s each on 4 vCPUs (AMD EPYC, Intel Xeon).", "CCSD(T) in a quadruple-zeta basis, in PySCF, 6 runs (4 atoms): 280 to 478 s each on 16 vCPUs (AMD EPYC).", "search over the ions' shapes, conformers and spins, with the learned potential OrbMol-v2, 2 runs (3 to 4 atoms): 14 to 30 s each on 4 vCPUs (AMD EPYC).", "ωB97X-D3(BJ) relaxations of a cation, with its vibrations, and its single points in four functionals and with spin–orbit coupling, in PySCF, 5 runs (1 to 4 atoms): 26 to 1,191 s each on 4 vCPUs (AMD EPYC).", "ωB97X-D3(BJ) relaxations of an anion, with its vibrations, and its single points in four functionals and with spin–orbit coupling, in PySCF, 4 runs (1 to 4 atoms): 39 to 930 s each on 4 vCPUs (AMD EPYC).", "CCSD(T) in a quadruple-zeta basis, in PySCF, 9 runs (2 to 3 atoms): 70 to 255 s each on 8 vCPUs (AMD EPYC).", "CCSD(T) in a quadruple-zeta basis, in PySCF, 5 runs (1 to 2 atoms): 7 to 45 s each on 4 vCPUs (AMD EPYC).", "ωB97X-D3(BJ) relaxations of an anion, in PySCF (2 atoms): 14 s on 4 vCPUs (AMD EPYC)."]}